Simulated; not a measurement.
{"formula": "Sc2Co3Al", "space_group": "R-3m", "property": "magnetic ground state among collinear orders", "method": {"name": "r²SCAN", "program": "dft", "known_error": "On metals of V to Ni other than oxides and halides in our tests, it told rightly whether a magnet has a net moment or is an antiferromagnet in 82 of 96, made strong magnets' net moments 14% too large on average, and gave moments to 13 of 22 that have no magnetic order. Its competing phases and elements may have used any of our builds. Put on one zero, their energies agreed within 0.13 meV per atom in nine of ten, but about one magnetic run in fifty ended in another state."}, "notes": ["The moments are spins alone, and a site's is that within a sphere whose radius is about 0.4 of its atom's shortest bond.", "r²SCAN puts the magnetic metals Cr, Fe and Co too low in energy beside many of their compounds, so one that has been made can seem unstable, most of all where that element is among its competing phases.", "Plain r²SCAN's moments in the antiferromagnetic metals that we tested were about right where the measured ones are large, but 1 to 2 μB too high where those are about 2 μB or less. Plain r²SCAN also gives moments, small or large, to many metals that have no magnetic order."], "caution": "Some of these results are doubtful; see the notes after them.", "structure": {"cell": {"a": 4.94, "c": 12.482}, "sites": [["Sc", "6c", 0, 0, 0.3817], ["Co", "9d", 0.5, 0, 0.5], ["Al", "3a", 0, 0, 0]], "relaxed_in": "r²SCAN", "starting_structure": "a calculated one from the Materials Project"}, "values": {"magnetic_order": "antiferromagnetic", "kind_of_order_is_decided_in_this_method": false, "net_moment_μB_per_formula_unit": 0.0, "site_moments_μB": {"Sc": [0.19, -0.19], "Co": [1.58, -1.58]}, "list_of_orders": [{"order": "the ground state's order (spins opposed in none of the Co–Co pairs at 2.47 Å and all at 4.39 Å)", "energy_meV_per_magnetic_atom": -5.3}, {"order": "parallel spins", "energy_meV_per_magnetic_atom": 0}, {"order": "spins opposed in 1/3 of the Co–Co pairs at 2.47 Å and 1/3 at 4.39 Å", "energy_meV_per_magnetic_atom": 117}, {"order": "spins opposed in 1/3 of the Co–Co pairs at 2.47 Å and 2/3 at 4.39 Å", "energy_meV_per_magnetic_atom": 120}]}, "ground_state": {"method": "r²SCAN", "program": "dft", "energy_above_hull_meV_per_atom": 13}, "notes_on_the_results": {"notes": ["By their coarse meshes of k-points, the list's energies can be several meV off.", "The crystal lies 13 meV per atom above another structure of this formula, one from Alexandria in space group P6_3/mmc.", "The magnetic order is undecided, since the lowest states are too close to rank with confidence. One of them has a net moment of 3.8 μB per formula unit, and the values are for another. Spins are parallel out to 4.28 Å, and opposed in all of the Co–Co pairs at 4.40 Å and in none at 4.94 Å. The spins form alternating (001) layers, 4.2 Å apart.", "This is the lowest state found from 14 collinear starts. The list's distances and energies, per Co, are from rougher runs with fewer k-points, on the structure relaxed from parallel spins. With the two compared states relaxed and with the full k-points, this state lies 2.3 meV per Co below parallel spins. The list leaves out further states, from +154 up."]}}